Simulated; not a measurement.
{"formula": "FeCrTe4", "space_group": "P2/m", "property": "magnetic moments under pressure", "method": {"name": "r²SCAN+rVV10, from cells of slightly less and more volume with the shape and atoms relaxed, at 0 K", "program": "dft", "known_error": "In our tests of r²SCAN on three strongly magnetic metals, the net moment's fall with pressure was within 12% of the measured one in two of them, but three times too small in YFe₂, and in 29 crystals whose d ln m/d ln V was 1 or more, another meta-GGA found no magnetic order in half, and typically differed by a factor of two in the rest."}, "notes": ["The values leave out spin–orbit coupling.", "The remaining notes are on the crystal's structure and ground state.", "r²SCAN+rVV10 can give a metal moments that are too large, or that the real one lacks, and can choose the wrong order."], "caution": "Some of these results are doubtful; see the notes after them.", "values": {"log_moment_slope_with_log_volume": null, "hydrostatic_bulk_modulus_GPa": null}, "structure": {"cell": {"a": 5.866, "b": 3.939, "c": 6.622, "beta": 90.68}, "sites": [["Fe", "1a", 0, 0, 0], ["Cr", "1f", 0, 0.5, 0.5], ["Te", "2m", 0.2562, 0, 0.6706], ["Te", "2n", 0.239, 0.5, 0.158]], "relaxed_in": "r²SCAN+rVV10", "starting_structure": "a calculated one from the Alexandria database"}, "ground_state": {"method": "r²SCAN+rVV10", "program": "dft", "energy_above_hull_meV_per_atom": 32, "magnetic_order": "antiferromagnetic"}, "notes_on_the_results": {"notes": ["Under pressure the cell's shape doesn't follow smoothly, so the numbers that follow may be far off, and don't count as results. With 2% less and more volume (steps of 0.02 in ln V), and the shape and atoms relaxed, in the same magnetic order, the pressure changes by +0.72 and −0.67 GPa, which is a bulk modulus of 34.6 GPa. Each 1% of volume changes a by 0.65%, b by 0.16% and c by 0.19%, and the angles too. The integral of the spin density's size, which is 1.15 μB per atom, changes by −1.04% when squeezed and by +1.12% when stretched, so d ln m/d ln V is 0.54."]}, "run_times": {"this_property": ["r²SCAN+rVV10 relaxation in a fixed cell, 9 runs (12 atoms, 270 k-points, spin-polarised): from 44 s (4 steps) to 3.3 min (3 steps) on 16 vCPUs, summing to 16 min."]}}